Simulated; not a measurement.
{"formula": "RbBi2", "space_group": "Fd-3m", "property": "relaxed structure and ground state", "method": {"name": "B3LYP", "program": "dft", "in_general": "The crystal is relaxed with density functional theory in a plane-wave PAW code, using B3LYP, a hybrid functional that was fitted to molecules, with a fifth of exact exchange, with spin. DFT starts from a learned potential's guess (PET-MAD or PET-OMat) where that lies near the starting structure, and from the starting structure too where the guess goes far. A few collinear magnetic orders are tried wherever a moment survives, and the relaxation keeps the starting symmetry unless such an order lowers it. All this is at 0 K, for perfectly ordered crystals, without zero-point energy, spin–orbit coupling, a Hubbard U or long-range dispersion forces. Here r²SCAN relaxes each crystal first and searches its magnetic orders. B3LYP then relaxes it again on a coarser k-mesh, and its energy is corrected to a finer mesh by the change that r²SCAN shows between the two. In HSE06, where we tested it, that leaves an error of about 2 meV per atom in an insulator, and up to 20 in a metal. Where both functionals give a crystal no moments and a gap of over 0.15 eV, and r²SCAN shows that the coarser mesh displaces its structure, that is corrected in the same way."}, "caution": "Some of these results are doubtful; see the notes after them.", "values": {"volume_Å3_per_atom": 39.64, "density_g_per_cm3": 7.03, "formation_energy_eV_per_atom": -0.28, "band_gap_eV": 0.0, "magnetic_order": "none"}, "structure": {"origin_choice": 2, "cell": {"a": 9.835}, "sites": [["Rb", "8a", 0.125, 0.125, 0.125], ["Bi", "16d", 0.5, 0.5, 0.5]], "relaxed_in": "B3LYP", "starting_structure": "a calculated one from the Materials Project", "before_relaxation": {"space_group": "Fd-3m", "origin_choice": 2, "cell": {"a": 9.603}, "sites": [["Rb", "8a", 0.125, 0.125, 0.125], ["Bi", "16d", 0.5, 0.5, 0.5]]}}, "notes_on_the_results": {"notes": ["Relaxed RbBi₂: space group Fd-3m, 6 atoms in the primitive cell, 39.64 Å³ per atom, 7.03 g/cm³", "Neighbours: Rb has 12 Bi at 4.08 Å and 4 Rb at 4.26 Å. Bi has 6 Bi at 3.48 Å and 6 Rb at 4.08 Å.", "Formation energy: −0.280 eV per atom, from bcc Rb (space group Im-3m) and rhombohedral Bi (space group R-3m).", "Magnetism: no moments.", "B3LYP began from r²SCAN's result, and ran on a coarser k-mesh. Its energy is corrected to a finer mesh by the change that r²SCAN shows between the two, which in a metal leaves it uncertain by 5 to 20 meV per atom. That finer k-mesh (8×8×8) was chosen by PBEsol single points, as the coarsest of those tried that came within 3 meV per atom and 0.03 GPa of a run with 24,389 points. A metal's energy can swing from one mesh to the next, so the next finer ones needn't come as near.", "The structure isn't corrected for B3LYP's coarser mesh, on which r²SCAN's pressure is 0.3 GPa too high, so its volume is probably too large, by roughly 1%.", "r²SCAN had relaxed the crystal to 37.15 Å³ per atom.", "Band gap (B3LYP): none, so it is a metal."], "on_the_method": {"caveats": ["The structure isn't corrected for B3LYP's coarser mesh, on which r²SCAN's pressure is 0.3 GPa too high, so its volume is probably too large, by roughly 1%."]}}, "run_times": {"this_calculation": ["r²SCAN single point, 5 runs (6 atoms): from 7 s (4×4×4 k-mesh, spin-polarised) to 12 s (6×6×6 k-mesh, spin-polarised, light settings) on 4 vCPUs, summing to 46 s.", "r²SCAN relaxation, 3 runs (6 atoms, 4 steps): from 9 s (6×6×6 k-mesh, spin-polarised) to 17 s (8×8×8 k-mesh) on 4 vCPUs, summing to 37 s.", "PBEsol single point, 10 runs (6 atoms): from 8 s (432 k-points) to 2.1 min (30×30×30 k-mesh) on 4 vCPUs (Intel Xeon), summing to 6.2 min.", "B3LYP relaxation (6 atoms, 4×4×4 k-mesh, 4 steps): 1.8 min on 16 vCPUs (Intel Xeon).", "Together these used 59 vCPU-minutes."]}}